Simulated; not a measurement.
{"formula": "SiC", "space_group": "R3m", "property": "point defect", "of": {"defect": "Ti on Si's site", "site": ["Si", "3a", 0, 0, 0.2668]}, "method": {"name": "r²SCAN supercell at one k-point, searched from several starting structures in PBEsol, corrected for its size, and set against HSE06's band edges", "program": "VASP 6.6.1, with our DFT code for the band edges and the permittivity, and pydefect 0.10.1 for the correction", "known_error": "This sort of defect wasn't checked systematically, but donors' levels deeper than 0.1 eV were 0.4 eV from measured ones on average, and anion vacancies' 0.6 eV; formation energies were 0.5 eV off for Schottky and Frenkel pairs, nearly all in halides, and a like calculation of neutral oxygen vacancies was 0.8 eV off."}, "notes": ["Where Ti has a partly filled d or f shell, its levels are less sure, since r²SCAN misplaces such a shell.", "The remaining notes are on the crystal's structure and ground state.", "The gap in r²SCAN is typically 20 to 30% too narrow, by our tests."], "caution": "Some of these results are doubtful; see the notes after them.", "structure": {"cell": {"a": 3.078, "c": 37.775}, "sites": [["Si", "3a", 0, 0, 0], ["Si", "3a", 0, 0, 0.1334], ["Si", "3a", 0, 0, 0.2668], ["Si", "3a", 0, 0, 0.5334], ["Si", "3a", 0, 0, 0.7334], ["C", "3a", 0, 0, 0.05], ["C", "3a", 0, 0, 0.1833], ["C", "3a", 0, 0, 0.3167], ["C", "3a", 0, 0, 0.5835], ["C", "3a", 0, 0, 0.7835]], "relaxed_in": "r²SCAN", "starting_structure": "a calculated one from the Materials Project"}, "values": {"host_band_gap_eV": 2.85, "stable_charges": [0], "transition_levels": [], "formation_energy_with_fermi_level_at_valence_band_top_eV": {"0": 2.37, "-1": 5.54, "-2": 9.07}, "formation_energy_with_fermi_level_in_mid_gap_eV": 2.37, "growth_for_these_energies": {"favours_the_defect": "most", "chemical_potentials_from_elements_at_0_K_eV": {"Ti": -1.5, "Si": -0.14}, "in_equilibrium_with": ["solid TiC from the Materials Project"]}}, "ground_state": {"method": "r²SCAN", "program": "our DFT code", "energy_above_hull_meV_per_atom": 0, "magnetic_order": "none"}, "notes_on_the_results": {"notes": ["Charges from +2 to −2 were calculated, in a supercell of 120 atoms whose images lie 10.7 Å apart. There, at one mean-value k-point, away from Γ, VASP relaxed 16 defect structures with PBEsol, and then, with r²SCAN, the best at each charge that the defect held. A relaxation stops, often at its first step in the second functional, once it is predicted to gain under 4 meV more in the first or 8 meV in the second, and that gain is counted. One that runs out of steps may have up to 50 meV left. The size correction (after Kumagai and Oba) uses a static permittivity of 9.8 to 10.3 by axis. Of three sites it is on the one that is lowest at a charge of 0, by 0.06 and 0.07 eV in PBEsol. Its other charges were started only there, and on another site its levels may differ. Of the five sites that Si has, only three were calculated.", "Aligned by the mean electrostatic potential, HSE06's valence-band top lies 0.49 eV below r²SCAN's, and its conduction-band bottom 0.03 eV above r²SCAN's, whose gap is 2.34 eV with the supercell's settings. Unless it is said below, a deep level stays put while those edges move, so its depth changes by that edge's shift.", "The defect is neutral at every Fermi level, with no level in the gap. No negative state was found to be stable in the gap (though the crossing (0/−1) lies only 0.32 eV inside the conduction band).", "At a charge of 0, it has 4 C at 2.01 Å, where Si had 4 C at 1.89 Å.", "At a charge of −1 and −2, where it isn't stable, the last carriers may be the band's own, which only so small a cell holds near the defect. An electron that might trap itself beside it wasn't sought. Only the nearest neighbours are listed, so longer bonds may be left out. HSE06 often makes so wide a gap too narrow, by a few tenths of an eV or, in the widest, by over 2 eV, so levels may lie further from one edge or both than is given, and one just inside the true gap may be missed. The edges' error also passes into the formation energies of charged states, and of those with a shallow or localised carrier.", "The remaining notes are on the crystal's structure and ground state.", "Another structure of this formula is level with the crystal within the error of its estimate. The estimate rests on a stored DFT result in VASP's r²SCAN, shifted by a fit to the scale of our DFT code's r²SCAN. Only the shift depends on a structure that a learned potential relaxed."]}, "run_times": {"this_property": ["Our DFT code, r²SCAN single point (10 atoms, 121 k-points): 5 s on 4 vCPUs (AMD EPYC).", "Our DFT code, HSE06 single point with band energies (10 atoms, 121 k-points, bands at 2 k-points): 2.6 min on 16 vCPUs (AMD EPYC).", "Our DFT code, r²SCAN single point with band energies (10 atoms, 200 k-points, bands at 4 k-points): 7 s on 4 vCPUs (AMD EPYC).", "Our DFT code, r²SCAN DFPT Γ-point phonons, permittivity and Born charges with their ground state (10 atoms, 121 k-points, 256-point k-mesh for the density and further k-points of its own for the field's response): 18 s on 16 vCPUs (AMD EPYC).", "pydefect, finite-size charge corrections, 17 runs: 2 to 3 s each on 4 vCPUs (Intel Xeon), summing to 36 s.", "Its runs, timed or not, include those on the perfect crystal, and any on an element, but not those behind its hull of competing phases."]}}